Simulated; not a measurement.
{"formula": "TlCl", "space_group": "Pm-3m", "property": "a first look at the mean thermal expansion and, from orthorhombic up, each axis's", "method": {"name": "quasi-harmonic phonons in a learned potential, starting from the crystal as relaxed in r²SCAN+rVV10", "program": "the learned potential PET-OMAD", "settings": {"potential": "PET-OMAD"}, "run_in": "PET-OMAD", "in_general": "The potential, not DFT, relaxes the crystal, whose phonons are calculated with it pulled and pushed. Grüneisen's relation gives the expansion, at the volume of 0 K. A potential's phonons can change erratically with strain. Which axis expands most is often wrong. The potential gives the forces and stresses. Our own scripts relax the crystal and take its compliance and force constants by finite differences, phonopy interpolates those, and the scripts sum over the modes."}, "values": {"mean_linear_thermal_expansion_at_300_K_by_a_learned_potential_in_10⁻⁶/K": null, "mean_linear_thermal_expansion_from_300_to_1000_K_by_a_learned_potential_in_10⁻⁶/K": null, "mean_Grüneisen_parameter_at_300_K_by_a_learned_potential": null, "thermal_pressure_coefficient_at_300_K_by_a_learned_potential_in_MPa/K": null, "Reuss_bulk_modulus_at_300_K_by_a_learned_potential_in_GPa": null, "heat_capacity_at_constant_pressure_at_300_K_by_a_learned_potential_in_J/(K·mol_of_atoms)": null, "thermal_expansion_along_a_at_300_K_by_a_learned_potential_in_10⁻⁶/K": null, "thermal_expansion_along_b_at_300_K_by_a_learned_potential_in_10⁻⁶/K": null, "thermal_expansion_along_c_at_300_K_by_a_learned_potential_in_10⁻⁶/K": null}, "structure": {"cell": {"a": 3.794}, "sites": [["Tl", "1a", 0, 0, 0], ["Cl", "1b", 0.5, 0.5, 0.5]], "relaxed_in": "r²SCAN+rVV10", "starting_structure": "a measured one from the Crystallography Open Database"}, "notes_on_the_results": {"notes": ["Thermal expansion, quasi-harmonic to first order, in the learned potential PET-OMAD, which learned PBEsol. The potential itself relaxed the crystal, to 26.73 Å³ per atom, and every value here is for that structure, which DFT didn't relax. The expansion isn't settled, since some modes change so steeply with strain that the approximation fails by 300 K, as it does near a soft mode or in a very anharmonic crystal. Taken at face value it gives a mean linear coefficient of 371 × 10⁻⁶/K. The numbers that follow may be far off, and aren't counted as results. The phonons are on a dense mesh, with the crystal pulled and pushed a little. It leaves out electrons, spins, defects, melting and other changes of phase, and any anharmonicity beyond the modes' shift with strain.", "At 300 K the mean linear coefficient is 371 × 10⁻⁶/K. The mean coefficient is 367 at 100 K and 371 at 200 K. By 400 K its mean length has changed by over 1.7%, beyond which this first-order theory isn't trusted. At face value, and if the crystal stays solid, it gives an average of 372 from 300 to 1000 K, which isn't counted as a result. The modes and the stiffness are kept as at 0 K, so a real crystal's coefficient usually rises further when hot.", "At 300 K the coefficient is the mean Grüneisen parameter, 20.68, times the heat capacity, 1.52 J/(K cm³), over three times the bulk modulus, 28.2 GPa by Reuss's bound, all at the volume that zero-point motion gives at 0 K. The first two multiply to the thermal pressure coefficient, by which the pressure rises at fixed volume: 31.39 MPa/K.", "The lower half of the modes, at 34 cm⁻¹ on average and with 97% of their kinetic energy on Tl, have a Grüneisen parameter of 37.87, and add 343 × 10⁻⁶/K to the mean coefficient. For the upper half (103 cm⁻¹, 97% on Cl) those are 3.16 and 28.2.", "Zero-point motion changes the static crystal's volume by +0.82%, and warming to 300 K by a further +38.69%. The bulk modulus, 29.3 GPa in the static crystal, changes far more steeply with that than a crystal's usually does. So it isn't given when warm, and the coefficients, which are divided by it, are less sure. The heat capacity at 300 K is 24.6 J/(K·mol of atoms) at constant volume, and 195.0 at constant pressure."]}, "run_times": {"this_calculation": ["The learned potential PET-OMAD, relaxation (2 atoms): 9 s on 4 vCPUs (AMD EPYC).", "The learned potential PET-OMAD, relaxation, and quasi-harmonic phonons in supercells (2-atom unit cell): 23 s on 4 vCPUs (AMD EPYC).", "Together these used 2.1 vCPU-minutes."]}}